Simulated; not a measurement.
{"formula": "Ba2Gd(CO3)2F3", "space_group": "Pbcn", "property": "band gap", "method": {"name": "HSE06, without phonons or spin–orbit coupling", "program": "dft", "known_error": "In our tests on 19 crystals other than halides to which it gave over 6 eV, HSE06 missed the measured gap, mostly an edge of absorption, by 0.65 eV on average, and was usually too narrow."}, "notes": ["The least direct gap is taken within one spin.", "HSE06's band edges were sought on its k-mesh, at points where the ground state's bands lie at or near their edges, and where its own levels pointed to a narrower gap. So a place that symmetry doesn't fix is usually taken from those bands, and is only rough.", "HSE06 with spin–orbit coupling isn't set up here for magnets.", "Coordinates of k are in the reciprocal axes of the conventional cell.", "The remaining notes are on the crystal's structure and ground state.", "r²SCAN can choose the wrong magnetic order, or give one to a crystal that really has none."], "caution": "The crystal's structure or ground state is in some doubt; see the notes after the results.", "values": {"band_gap_eV": 7.3, "gap_type": "indirect", "valence_top_at": "near k = (0.42, 0, 0)", "conduction_bottom_at": "zone-boundary point k = (0, 0.5, 0)", "least_direct_gap_eV": 7.34, "least_direct_gap_at": "zone-boundary point k = (0, 0.5, 0)", "band_gap_with_spin_orbit_eV": null}, "structure": {"cell": {"a": 9.521, "b": 6.97, "c": 11.871}, "sites": [["Ba", "8d", 0.1201, 0.2393, 0.0712], ["Gd", "4c", 0, 0.7734, 0.25], ["C", "8d", 0.1944, 0.4791, 0.3219], ["O", "8d", 0.0888, 0.4803, 0.8861], ["O", "8d", 0.1897, 0.4585, 0.7191], ["O", "8d", 0.2025, 0.1181, 0.8583], ["F", "4c", 0, 0.1059, 0.25], ["F", "8d", 0.0956, 0.1493, 0.5756]], "relaxed_in": "r²SCAN", "starting_structure": "a measured one from the Crystallography Open Database"}, "ground_state": {"method": "r²SCAN", "program": "dft", "energy_above_hull_meV_per_atom": 0, "band_gap_eV": 4.81, "magnetic_order": "ferromagnetic", "kind_of_order_is_decided_in_this_method": false}, "notes_on_the_results": {"notes": ["Both edges belong to the majority spin.", "The remaining notes are on the crystal's structure and ground state.", "The magnetic order is undecided, since the lowest states are too close to rank with confidence."]}, "run_times": {"this_property": ["HSE06 single point with band energies (56 atoms, 8 k-points, bands at 7 k-points, spin-polarised): 1.9 min on 32 vCPUs (AMD EPYC)."]}}